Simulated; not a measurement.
{"material": "Pd(001) on NaF(001) (rock salt structure)", "family": "metal films on oxides and halides", "design": {"metal": "Pd(001)", "substrate": "NaF(001)"}, "interface": "Pd(001) on NaF(001) (rock salt structure)", "metal_structure": "fcc", "model": "A clean film on a clean face, at 0 K. It is strained to a common cell with at least six of its atoms to a layer, and never to a smaller one or a multiple of that, even where the two lattices match, so it usually meets the face at many different sites. The work of adhesion is the work to part them, or twice the metal's surface energy if that is less. The contact angle follows from it by the Young–Dupré equation.", "method": "r²SCAN+rVV10 with PAW at 450 eV, in the DFT code. The learned potential PET-MAD searched for the face's reconstruction and the film's placing, and DFT relaxed the lowest that it found, with the ceramic's lower half held and the film's outer layers rigid. There is no dipole correction. Each material's crystal and surface energy, and an insulator's band edges, were calculated once beforehand, and aren't among this design's timed runs.", "check_against_measurements": {"summary": "The work of adhesion was compared with published wetting, mostly read at second hand (Harding 1970, Ogino 1973, Li 1992, Gladkikh 2015, and others). Nearly all is of liquid drops, whose works were divided by 0.78, the median ratio of the liquids' measured tensions to the calculated surface energies. On 46 pairs, changes were 0.73 J/m² off, against 0.84 for predicting none, but changes of substrate alone were no better than predicting none, and Fe, Co and Ni on silica came out about 1 J/m² too low. So the least change is supported only for a change of metal. A single contact angle, fitted to all pairs, does better, at 0.60. Pairs that reacted in the laboratory were left out, though some are allowed here, such as Ti on MgO. The angle was not scored, and the height and the barrier are unchecked. Three pairs that were found later, on Y₂O₃ and BaTiO₃, were missed by 0.4 to 0.6 J/m², and leave those figures nearly as they are. Only 16 of the listed crystals were compared, so the rest are unchecked, as are films of Sb, Bi and compounds.", "properties": {"work of adhesion": {"bar": "missed, with an error in a change of 0.73 J/m² where at most 0.45 was allowed, and 73% of signs right where 80% were needed", "least_change_taken_as_resolved": "0.8 J/m²"}}, "failed": {"a work of adhesion's change between two substrates": "an error in a change of 0.68 J/m², against a bar of 0.45 and 0.60 for predicting no change"}}, "work_of_adhesion_J_per_m2": 0.48, "work_to_part_J_per_m2": 0.48, "work_to_part_before_sides_relax_J_per_m2": 0.5, "work_to_part_by_PET_MAD_J_per_m2": 0.23, "given_back_as_sides_relax_J_per_m2": {"film": 0.01, "ceramic": 0.01}, "contact_angle_degrees": 140, "metal_surface_energy_J_per_m2": 2.1, "ceramic_surface_energy_mean_of_both_faces_J_per_m2": 0.44, "first_layer_above_highest_ceramic_atom_angstrom": 2.65, "first_layer_to_nearest_ceramic_atom": {"Pd–F": {"least_angstrom": 2.49, "mean_angstrom": 3.1, "film_atoms": 13, "film_atoms_near_the_least": 1, "near_means_within_angstrom": 0.35}, "Pd–Na": {"least_angstrom": 2.95, "mean_angstrom": 3.13, "film_atoms": 13, "film_atoms_near_the_least": 12, "near_means_within_angstrom": 0.35}}, "in_the_top_angstrom_of_a_cell_of_the_bare_face": "1 F and 1 Na", "area_angstrom2": 94.0, "film_principal_strains": [-0.0228, -0.0228], "angle_as_laid_between_film_shortest_in_plane_bond_and_face_shortest_repeat_degrees": 33.7, "k_mesh": [3, 3, 1], "electron_barrier_with_HSE06_edges_eV": 4.57, "ceramic_HSE06_gap_on_its_mesh_eV": 8.73, "barrier_range_over_the_middle_atoms_eV": 0.31, "barrier_definition": "The bulk's HSE06 conduction edge, lined up on the electrostatic potential at the slab's middle atoms, less the slab's r²SCAN+rVV10 Fermi level. The range is the span of those atoms' line-ups. That span is between single sites of a thin, relaxed slab, and isn't the mean's error. In 173 test designs the innermost atoms alone moved the mean by at most about 0.25 eV.", "bulk_HSE06_and_r2SCAN_edges_seconds_on_16_CPUs": 4, "structure_relaxed_by_PET_MAD": {"cell_angstrom": [[9.696, 0.0, 0.0], [0.0, 9.696, 0.0], [0.0, 0.0, 26.742]], "elements": ["F", "F", "F", "F", "F", "F", "F", "F", "F", "Na", "Na", "Na", "Na", "Na", "Na", "Na", "Na", "Na", "F", "F", "F", "F", "F", "F", "F", "F", "F", "Na", "Na", "Na", "Na", "Na", "Na", "Na", "Na", "Na", "F", "F", "F", "F", "F", "F", "F", "F", "F", "Na", "Na", "Na", "Na", "Na", "Na", "Na", "Na", "Na", "F", "F", "F", "F", "F", "F", "F", "F", "F", "Na", "Na", "Na", "Na", "Na", "Na", "Na", "Na", "Na", "Pd", "Pd", "Pd", "Pd", "Pd", "Pd", "Pd", "Pd", "Pd", "Pd", "Pd", "Pd", "Pd", "Pd", "Pd", "Pd", "Pd", "Pd", "Pd", "Pd", "Pd", "Pd", "Pd", "Pd", "Pd", "Pd", "Pd", "Pd", "Pd", "Pd", "Pd", "Pd", "Pd", "Pd", "Pd", "Pd", "Pd", "Pd", "Pd", "Pd", "Pd", "Pd", "Pd", "Pd", "Pd", "Pd", "Pd", "Pd", "Pd", "Pd", "Pd", "Pd"], "positions_angstrom": [[1.618, 1.613, 5.5], [1.618, 4.845, 5.5], [1.618, 8.077, 5.5], [4.85, 1.613, 5.5], [4.85, 4.845, 5.5], [4.85, 8.077, 5.5], [8.082, 1.613, 5.5], [8.082, 4.845, 5.5], [8.082, 8.077, 5.5], [0.001, 9.692, 5.533], [0.001, 3.228, 5.533], [0.001, 6.46, 5.533], [3.233, 9.692, 5.533], [3.233, 3.228, 5.533], [3.233, 6.46, 5.533], [6.465, 9.692, 5.533], [6.465, 3.228, 5.533], [6.465, 6.46, 5.533], [0.0, 0.0, 7.819], [0.0, 3.232, 7.819], [0.0, 6.464, 7.819], [3.232, 0.0, 7.819], [3.232, 3.232, 7.819], [3.232, 6.464, 7.819], [6.464, 0.0, 7.819], [6.464, 3.232, 7.819], [6.464, 6.464, 7.819], [1.616, 1.616, 7.819], [1.616, 4.848, 7.819], [1.616, 8.08, 7.819], [4.848, 1.616, 7.819], [4.848, 4.848, 7.819], [4.848, 8.08, 7.819], [8.08, 1.616, 7.819], [8.08, 4.848, 7.819], [8.08, 8.08, 7.819], [1.618, 1.616, 10.131], [1.617, 4.85, 10.126], [1.614, 8.085, 10.131], [4.861, 1.608, 10.144], [4.851, 4.852, 10.131], [4.861, 8.092, 10.142], [8.069, 1.608, 10.148], [8.079, 4.848, 10.131], [8.073, 8.095, 10.146], [0.006, 0.004, 10.124], [0.002, 3.235, 10.121], [0.001, 6.462, 10.121], [3.227, -0.0, 10.12], [3.23, 3.236, 10.121], [3.229, 6.464, 10.12], [6.463, 0.001, 10.122], [6.462, 3.239, 10.123], [6.465, 6.46, 10.121], [0.003, 0.018, 12.485], [0.007, 3.237, 12.443], [0.005, 6.463, 12.443], [3.237, -0.005, 12.454], [3.234, 3.243, 12.444], [3.228, 6.467, 12.442], [6.467, -0.001, 12.65], [6.453, 3.235, 12.475], [6.475, 6.47, 12.46], [1.638, 1.622, 12.423], [1.617, 4.85, 12.428], [1.602, 8.079, 12.424], [4.84, 1.637, 12.416], [4.845, 4.871, 12.424], [4.828, 8.074, 12.415], [8.099, 1.628, 12.418], [8.083, 4.835, 12.423], [8.09, 8.062, 12.417], [17.641, 2.202, 15.308], [11.68, 2.943, 15.26], [9.44, 4.421, 15.257], [15.411, 3.675, 15.212], [13.159, 5.185, 15.261], [10.917, 6.666, 15.257], [8.695, 8.156, 15.308], [16.884, 5.932, 15.222], [14.652, 7.405, 15.303], [12.428, 8.914, 15.226], [10.168, 0.691, 15.208], [16.149, 9.654, 15.101], [13.9, 1.45, 15.304], [8.302, 0.325, 17.261], [12.035, 1.068, 17.267], [9.812, 2.557, 17.265], [15.774, 1.81, 17.261], [13.543, 3.319, 17.264], [11.296, 4.803, 17.278], [9.052, 6.287, 17.266], [17.257, 4.064, 17.268], [15.032, 5.543, 17.268], [12.781, 7.048, 17.266], [10.556, 8.54, 17.269], [16.513, 7.799, 17.261], [14.291, 9.283, 17.261], [17.634, 2.193, 19.296], [11.668, 2.938, 19.296], [9.43, 4.43, 19.296], [15.397, 3.684, 19.296], [13.159, 5.176, 19.296], [10.922, 6.668, 19.296], [8.684, 8.159, 19.296], [16.888, 5.922, 19.296], [14.651, 7.414, 19.296], [12.414, 8.905, 19.296], [10.176, 0.701, 19.296], [16.143, 9.651, 19.296], [13.905, 1.447, 19.296], [8.311, 0.328, 21.242], [12.041, 1.074, 21.242], [9.803, 2.566, 21.242], [15.77, 1.82, 21.242], [13.532, 3.312, 21.242], [11.295, 4.803, 21.242], [9.057, 6.295, 21.242], [17.261, 4.057, 21.242], [15.024, 5.549, 21.242], [12.786, 7.041, 21.242], [10.549, 8.532, 21.242], [16.516, 7.786, 21.242], [14.278, 9.278, 21.242]]}, "structure_relaxed_by_DFT": {"cell_angstrom": [[9.696, 0.0, 0.0], [0.0, 9.696, 0.0], [0.0, 0.0, 26.742]], "elements": ["F", "F", "F", "F", "F", "F", "F", "F", "F", "Na", "Na", "Na", "Na", "Na", "Na", "Na", "Na", "Na", "F", "F", "F", "F", "F", "F", "F", "F", "F", "Na", "Na", "Na", "Na", "Na", "Na", "Na", "Na", "Na", "F", "F", "F", "F", "F", "F", "F", "F", "F", "Na", "Na", "Na", "Na", "Na", "Na", "Na", "Na", "Na", "F", "F", "F", "F", "F", "F", "F", "F", "F", "Na", "Na", "Na", "Na", "Na", "Na", "Na", "Na", "Na", "Pd", "Pd", "Pd", "Pd", "Pd", "Pd", "Pd", "Pd", "Pd", "Pd", "Pd", "Pd", "Pd", "Pd", "Pd", "Pd", "Pd", "Pd", "Pd", "Pd", "Pd", "Pd", "Pd", "Pd", "Pd", "Pd", "Pd", "Pd", "Pd", "Pd", "Pd", "Pd", "Pd", "Pd", "Pd", "Pd", "Pd", "Pd", "Pd", "Pd", "Pd", "Pd", "Pd", "Pd", "Pd", "Pd", "Pd", "Pd", "Pd", "Pd", "Pd", "Pd"], "positions_angstrom": [[1.618, 1.613, 5.5], [1.618, 4.845, 5.5], [1.618, 8.077, 5.5], [4.85, 1.613, 5.5], [4.85, 4.845, 5.5], [4.85, 8.077, 5.5], [8.082, 1.613, 5.5], [8.082, 4.845, 5.5], [8.082, 8.077, 5.5], [0.001, 9.692, 5.533], [0.001, 3.228, 5.533], [0.001, 6.46, 5.533], [3.233, 9.692, 5.533], [3.233, 3.228, 5.533], [3.233, 6.46, 5.533], [6.465, 9.692, 5.533], [6.465, 3.228, 5.533], [6.465, 6.46, 5.533], [0.0, 0.0, 7.819], [0.0, 3.232, 7.819], [0.0, 6.464, 7.819], [3.232, 0.0, 7.819], [3.232, 3.232, 7.819], [3.232, 6.464, 7.819], [6.464, 0.0, 7.819], [6.464, 3.232, 7.819], [6.464, 6.464, 7.819], [1.616, 1.616, 7.819], [1.616, 4.848, 7.819], [1.616, 8.08, 7.819], [4.848, 1.616, 7.819], [4.848, 4.848, 7.819], [4.848, 8.08, 7.819], [8.08, 1.616, 7.819], [8.08, 4.848, 7.819], [8.08, 8.08, 7.819], [1.617, 1.614, 10.11], [1.616, 4.849, 10.104], [1.615, 8.085, 10.109], [4.858, 1.605, 10.129], [4.852, 4.85, 10.109], [4.86, 8.091, 10.129], [8.069, 1.607, 10.13], [8.077, 4.848, 10.11], [8.071, 8.092, 10.13], [0.005, 0.002, 10.116], [0.004, 3.236, 10.111], [0.004, 6.462, 10.111], [3.228, -0.0, 10.114], [3.23, 3.236, 10.111], [3.229, 6.462, 10.11], [6.464, 0.001, 10.127], [6.462, 3.237, 10.116], [6.465, 6.46, 10.115], [0.004, 0.015, 12.412], [0.002, 3.248, 12.385], [0.015, 6.465, 12.383], [3.23, -0.01, 12.411], [3.222, 3.236, 12.379], [3.232, 6.455, 12.377], [6.464, -0.001, 12.59], [6.452, 3.236, 12.411], [6.477, 6.462, 12.414], [1.627, 1.623, 12.4], [1.618, 4.849, 12.416], [1.609, 8.077, 12.401], [4.837, 1.639, 12.41], [4.844, 4.86, 12.402], [4.826, 8.071, 12.41], [8.101, 1.63, 12.41], [8.085, 4.842, 12.399], [8.092, 8.06, 12.409], [17.634, 2.195, 15.303], [11.674, 2.939, 15.245], [9.43, 4.419, 15.238], [15.403, 3.674, 15.207], [13.156, 5.181, 15.244], [10.912, 6.664, 15.237], [8.687, 8.155, 15.302], [16.88, 5.929, 15.211], [14.647, 7.407, 15.297], [12.42, 8.91, 15.216], [10.166, 0.692, 15.203], [16.142, 9.651, 15.083], [13.899, 1.446, 15.298], [8.299, 0.324, 17.235], [12.03, 1.067, 17.242], [9.811, 2.558, 17.24], [15.77, 1.805, 17.235], [13.538, 3.317, 17.24], [11.293, 4.802, 17.244], [9.051, 6.284, 17.239], [17.256, 4.065, 17.241], [15.028, 5.538, 17.242], [12.777, 7.044, 17.24], [10.557, 8.535, 17.241], [16.512, 7.798, 17.234], [14.291, 9.278, 17.235], [17.635, 2.191, 19.246], [11.668, 2.937, 19.246], [9.431, 4.429, 19.246], [15.397, 3.683, 19.246], [13.16, 5.175, 19.246], [10.922, 6.666, 19.246], [8.685, 8.158, 19.246], [16.889, 5.92, 19.246], [14.652, 7.412, 19.246], [12.414, 8.904, 19.246], [10.176, 0.7, 19.246], [16.143, 9.65, 19.246], [13.906, 1.446, 19.246], [8.312, 0.327, 21.192], [12.041, 1.073, 21.192], [9.804, 2.564, 21.192], [15.77, 1.818, 21.192], [13.533, 3.31, 21.192], [11.295, 4.802, 21.192], [9.058, 6.293, 21.192], [17.262, 4.056, 21.192], [15.024, 5.548, 21.192], [12.787, 7.039, 21.192], [10.549, 8.531, 21.192], [16.516, 7.785, 21.192], [14.278, 9.277, 21.192]]}, "run_times": ["search of a film's placings with PET-MAD (124 atoms): 48 s on 16 vCPUs (Intel Xeon).", "r²SCAN+rVV10 relaxation of a slab, 5 runs (52 to 124 atoms): 47 to 275 s each on 16 vCPUs (AMD EPYC, Intel Xeon).", "r²SCAN+rVV10 levels of a slab (124 atoms): 130 s on 16 vCPUs (AMD EPYC)."]}